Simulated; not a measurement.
{"series": "On InF₃(01-12), MCl₄ hands one Cl to one In atom, and leaves with one of the surface's halogen atoms", "what_changes": "the central atom M", "about": "These values are gathered from the members' own records, and the series may have further members that aren't given here. A pair of members is compared in the methods that have both. The methods disagree on it if two put it in opposite orders, each by more than any stated margin, and it's otherwise too close to tell if one is within that margin. Signs are counted likewise. A percentage is null where the mean size is within the margin. Agreement between methods doesn't show that they're right.", "quantities": [{"quantity": "the barrier from the lowest earlier minimum on the surface to the saddle, in eV", "methods_and_checks": ["A model of a step in thermal atomic layer etching. Materials and reagents are varied systematically, so this pair needn't be a known or workable etch. A star marks what is bound to the surface. Each gas is the one written molecule, though some would condense or form dimers, as those of Al and Ga do strongly. Plane-wave PAW DFT on slabs in the DFT code, with no zero-point terms. A learned potential proposed the structures, r²SCAN+rVV10 converged them, and any other method is a single point on those. This sort missed our check against the temperatures at which chlorosilanes begin to exchange Cl for F on fluoride powders, which tests only an order. Over 14 cases, the path's highest point over the free reagent in r²SCAN+rVV10 put 16 of 22 like pairs (73%) in the measured order, where the mark was 75% and chance gives 50%. No other reagent or sort of surface was tested. Si(CH₃)₄, which doesn't react, lay above SiCl₄ on 5 of the 5 fluorides that have both values, where the mark was 5 of 6. No single step's measured barrier was found. RPBE has no dispersion term, so can put a state that dispersion binds, as it does a large adsorbed molecule, far too high. The methods' agreement is therefore also counted without it. A search with twice the effort and another seed led DFT to a highest saddle or a product over 0.1 eV lower in 8 of 28 repeated cases (by up to 1.19 eV), and to another sort of outcome in 3. On bare oxides alone, it found a lower one in 4 of 7. "], "members": [{"member": "C", "note": "F* + CCl₄ → Cl* + CFCl₃. C goes to a bridging F of the same In atom. Its path's highest saddle is another motion's."}, {"member": "Ge", "note": "F* + GeCl₄ → Cl* + GeFCl₃. Ge goes to a bridging F of the same In atom.", "r²SCAN+rVV10": 0.33, "HSE06-D3(BJ)": 0.18, "rev-vdW-DF2": 0.21, "RPBE": -0.12, "ωB97M-V": 0.3}, {"member": "Si", "note": "F* + SiCl₄ → Cl* + SiFCl₃. Si goes to a bridging F of the same In atom.", "r²SCAN+rVV10": 0.34, "HSE06-D3(BJ)": 0.37, "rev-vdW-DF2": 0.34, "RPBE": 0.54, "ωB97M-V": 0.33}, {"member": "Sn", "note": "F* + SnCl₄ → Cl* + SnFCl₃. Sn goes to a bridging F of the same In atom. The Sn–F bond is already made at the path's start, and its forming may have a barrier. In r²SCAN+rVV10 this path's own products lie 0.5 eV above the saddle. No path was converged up to one of its minima, so a higher saddle may lie there. In r²SCAN+rVV10 another proposed path, which wasn't followed, has a saddle 0.5 eV lower. Its path's highest saddle is another motion's."}, {"member": "Ti", "note": "F* + TiCl₄ → Cl* + TiFCl₃. Ti goes to a bridging F that isn't bonded to that In atom. No path was converged up to one of its minima, so a higher saddle may lie there. In r²SCAN+rVV10 another proposed path, which the kept run didn't follow, has a saddle 1.0 eV lower. Its path's highest saddle is another motion's."}], "agreement": {"margin": 0.03, "all methods but RPBE": {"on_each_member's_sign": {"agree": 2, "disagree": 0}, "on_each_pair's_order": {"agree": 0, "disagree": 0, "too_close_to_tell": 1}}, "all methods": {"on_each_member's_sign": {"agree": 1, "disagree": 1}, "on_each_pair's_order": {"agree": 0, "disagree": 0, "too_close_to_tell": 1}}, "HSE06-D3(BJ) against r²SCAN+rVV10": {"on_each_member's_sign": {"agree": 2, "disagree": 0}, "on_each_pair's_order": {"agree": 0, "disagree": 0, "too_close_to_tell": 1}, "mean_difference": -0.06, "mean_absolute_difference_as_percent_of_the_mean_size": 26.9, "mean_absolute_difference_in_changes_between_members_as_percent_of_their_mean_size": null}, "rev-vdW-DF2 against r²SCAN+rVV10": {"on_each_member's_sign": {"agree": 2, "disagree": 0}, "on_each_pair's_order": {"agree": 0, "disagree": 0, "too_close_to_tell": 1}, "mean_difference": -0.06, "mean_absolute_difference_as_percent_of_the_mean_size": 17.9, "mean_absolute_difference_in_changes_between_members_as_percent_of_their_mean_size": null}, "ωB97M-V against r²SCAN+rVV10": {"on_each_member's_sign": {"agree": 2, "disagree": 0}, "on_each_pair's_order": {"agree": 0, "disagree": 0, "too_close_to_tell": 1}, "mean_difference": -0.02, "mean_absolute_difference_as_percent_of_the_mean_size": 6.0, "mean_absolute_difference_in_changes_between_members_as_percent_of_their_mean_size": null}, "RPBE against r²SCAN+rVV10": {"on_each_member's_sign": {"agree": 1, "disagree": 1}, "on_each_pair's_order": {"agree": 0, "disagree": 0, "too_close_to_tell": 1}, "mean_difference": -0.125, "mean_absolute_difference_as_percent_of_the_mean_size": 97.0, "mean_absolute_difference_in_changes_between_members_as_percent_of_their_mean_size": null}}}, {"quantity": "the largest rise on the whole way from the reactants to the products, any desorption included, in eV", "methods_and_checks": ["A model of a step in thermal atomic layer etching. Materials and reagents are varied systematically, so this pair needn't be a known or workable etch. A star marks what is bound to the surface. Each gas is the one written molecule, though some would condense or form dimers, as those of Al and Ga do strongly. Plane-wave PAW DFT on slabs in the DFT code, with no zero-point terms. A learned potential proposed the structures, r²SCAN+rVV10 converged them, and any other method is a single point on those. This sort missed our check against the temperatures at which chlorosilanes begin to exchange Cl for F on fluoride powders, which tests only an order. Over 14 cases, the path's highest point over the free reagent in r²SCAN+rVV10 put 16 of 22 like pairs (73%) in the measured order, where the mark was 75% and chance gives 50%. No other reagent or sort of surface was tested. Si(CH₃)₄, which doesn't react, lay above SiCl₄ on 5 of the 5 fluorides that have both values, where the mark was 5 of 6. No single step's measured barrier was found. RPBE has no dispersion term, so can put a state that dispersion binds, as it does a large adsorbed molecule, far too high. The methods' agreement is therefore also counted without it. A search with twice the effort and another seed led DFT to a highest saddle or a product over 0.1 eV lower in 8 of 28 repeated cases (by up to 1.19 eV), and to another sort of outcome in 3. On bare oxides alone, it found a lower one in 4 of 7. "], "members": [{"member": "C", "note": "F* + CCl₄ → Cl* + CFCl₃. C goes to a bridging F of the same In atom. Its path's highest saddle is another motion's."}, {"member": "Ge", "note": "F* + GeCl₄ → Cl* + GeFCl₃. Ge goes to a bridging F of the same In atom. In r²SCAN+rVV10 it is the leaving molecule's desorption (with any later settling of the surface), after the exchange, from the most strongly bound state that a separate search found, into which no path was calculated. Along the path alone it's 0.36 eV.", "r²SCAN+rVV10": 0.76, "HSE06-D3(BJ)": 0.71, "rev-vdW-DF2": 0.53, "RPBE": 0.87, "ωB97M-V": 0.71}, {"member": "Si", "note": "F* + SiCl₄ → Cl* + SiFCl₃. Si goes to a bridging F of the same In atom. In r²SCAN+rVV10 it is the leaving molecule's desorption (with any later settling of the surface), after the exchange, from the most strongly bound state that a separate search found, into which no path was calculated. Along the path alone it's 0.34 eV.", "r²SCAN+rVV10": 0.44, "HSE06-D3(BJ)": 0.44, "rev-vdW-DF2": 0.34, "RPBE": 0.91, "ωB97M-V": 0.43}, {"member": "Sn", "note": "F* + SnCl₄ → Cl* + SnFCl₃. Sn goes to a bridging F of the same In atom. The Sn–F bond is already made at the path's start, and its forming may have a barrier. In r²SCAN+rVV10 this path's own products lie 0.5 eV above the saddle. No path was converged up to one of its minima, so a higher saddle may lie there. In r²SCAN+rVV10 another proposed path, which wasn't followed, has a saddle 0.5 eV lower. Its path's highest saddle is another motion's. In r²SCAN+rVV10 it is the leaving molecule's desorption (with any later settling of the surface), after the exchange, from the most strongly bound state that a separate search found, into which no path was calculated. Along the path alone it's 1.66 eV. Its own record lists a doubt.", "r²SCAN+rVV10": 1.85, "HSE06-D3(BJ)": 1.54, "rev-vdW-DF2": 1.35, "RPBE": 0.49, "ωB97M-V": 1.69}, {"member": "Ti", "note": "F* + TiCl₄ → Cl* + TiFCl₃. Ti goes to a bridging F that isn't bonded to that In atom. No path was converged up to one of its minima, so a higher saddle may lie there. In r²SCAN+rVV10 another proposed path, which the kept run didn't follow, has a saddle 1.0 eV lower. Its path's highest saddle is another motion's."}], "agreement": {"margin": 0.03, "all methods but RPBE": {"on_each_member's_sign": {"agree": 3, "disagree": 0}, "on_each_pair's_order": {"agree": 3, "disagree": 0}}, "all methods": {"on_each_member's_sign": {"agree": 3, "disagree": 0}, "on_each_pair's_order": {"agree": 0, "disagree": 3}}, "HSE06-D3(BJ) against r²SCAN+rVV10": {"on_each_member's_sign": {"agree": 3, "disagree": 0}, "on_each_pair's_order": {"agree": 3, "disagree": 0}, "mean_difference": -0.12, "mean_absolute_difference_as_percent_of_the_mean_size": 11.8, "mean_absolute_difference_in_changes_between_members_as_percent_of_their_mean_size": 22.0}, "rev-vdW-DF2 against r²SCAN+rVV10": {"on_each_member's_sign": {"agree": 3, "disagree": 0}, "on_each_pair's_order": {"agree": 3, "disagree": 0}, "mean_difference": -0.277, "mean_absolute_difference_as_percent_of_the_mean_size": 27.2, "mean_absolute_difference_in_changes_between_members_as_percent_of_their_mean_size": 28.4}, "ωB97M-V against r²SCAN+rVV10": {"on_each_member's_sign": {"agree": 3, "disagree": 0}, "on_each_pair's_order": {"agree": 3, "disagree": 0}, "mean_difference": -0.0733, "mean_absolute_difference_as_percent_of_the_mean_size": 7.2, "mean_absolute_difference_in_changes_between_members_as_percent_of_their_mean_size": 10.6}, "RPBE against r²SCAN+rVV10": {"on_each_member's_sign": {"agree": 3, "disagree": 0}, "on_each_pair's_order": {"agree": 0, "disagree": 3}, "mean_difference": -0.26, "mean_absolute_difference_as_percent_of_the_mean_size": 63.6, "mean_absolute_difference_in_changes_between_members_as_percent_of_their_mean_size": 129.8}}}, {"quantity": "the saddle's energy from the gas, in eV", "methods_and_checks": ["A model of a step in thermal atomic layer etching. Materials and reagents are varied systematically, so this pair needn't be a known or workable etch. A star marks what is bound to the surface. Each gas is the one written molecule, though some would condense or form dimers, as those of Al and Ga do strongly. Plane-wave PAW DFT on slabs in the DFT code, with no zero-point terms. A learned potential proposed the structures, r²SCAN+rVV10 converged them, and any other method is a single point on those. This sort missed our check against the temperatures at which chlorosilanes begin to exchange Cl for F on fluoride powders, which tests only an order. Over 14 cases, the path's highest point over the free reagent in r²SCAN+rVV10 put 16 of 22 like pairs (73%) in the measured order, where the mark was 75% and chance gives 50%. No other reagent or sort of surface was tested. Si(CH₃)₄, which doesn't react, lay above SiCl₄ on 5 of the 5 fluorides that have both values, where the mark was 5 of 6. No single step's measured barrier was found. RPBE has no dispersion term, so can put a state that dispersion binds, as it does a large adsorbed molecule, far too high. The methods' agreement is therefore also counted without it. A search with twice the effort and another seed led DFT to a highest saddle or a product over 0.1 eV lower in 8 of 28 repeated cases (by up to 1.19 eV), and to another sort of outcome in 3. On bare oxides alone, it found a lower one in 4 of 7. "], "members": [{"member": "C", "note": "F* + CCl₄ → Cl* + CFCl₃. C goes to a bridging F of the same In atom. Its path's highest saddle is another motion's."}, {"member": "Ge", "note": "F* + GeCl₄ → Cl* + GeFCl₃. Ge goes to a bridging F of the same In atom.", "r²SCAN+rVV10": -0.26, "HSE06-D3(BJ)": -0.25, "rev-vdW-DF2": -0.12, "RPBE": 0.74, "ωB97M-V": -0.17}, {"member": "Si", "note": "F* + SiCl₄ → Cl* + SiFCl₃. Si goes to a bridging F of the same In atom.", "r²SCAN+rVV10": -0.13, "HSE06-D3(BJ)": -0.1, "rev-vdW-DF2": 0.0, "RPBE": 0.91, "ωB97M-V": -0.12}, {"member": "Sn", "note": "F* + SnCl₄ → Cl* + SnFCl₃. Sn goes to a bridging F of the same In atom. The Sn–F bond is already made at the path's start, and its forming may have a barrier. In r²SCAN+rVV10 this path's own products lie 0.5 eV above the saddle. No path was converged up to one of its minima, so a higher saddle may lie there. In r²SCAN+rVV10 another proposed path, which wasn't followed, has a saddle 0.5 eV lower. Its path's highest saddle is another motion's."}, {"member": "Ti", "note": "F* + TiCl₄ → Cl* + TiFCl₃. Ti goes to a bridging F that isn't bonded to that In atom. No path was converged up to one of its minima, so a higher saddle may lie there. In r²SCAN+rVV10 another proposed path, which the kept run didn't follow, has a saddle 1.0 eV lower. Its path's highest saddle is another motion's."}], "agreement": {"margin": 0.03, "all methods but RPBE": {"on_each_member's_sign": {"agree": 1, "disagree": 0, "too_close_to_tell": 1}, "on_each_pair's_order": {"agree": 1, "disagree": 0}}, "all methods": {"on_each_member's_sign": {"agree": 0, "disagree": 2}, "on_each_pair's_order": {"agree": 1, "disagree": 0}}, "HSE06-D3(BJ) against r²SCAN+rVV10": {"on_each_member's_sign": {"agree": 2, "disagree": 0}, "on_each_pair's_order": {"agree": 1, "disagree": 0}, "mean_difference": 0.02, "mean_absolute_difference_as_percent_of_the_mean_size": 10.3, "mean_absolute_difference_in_changes_between_members_as_percent_of_their_mean_size": 15.4}, "rev-vdW-DF2 against r²SCAN+rVV10": {"on_each_member's_sign": {"agree": 1, "disagree": 0, "too_close_to_tell": 1}, "on_each_pair's_order": {"agree": 1, "disagree": 0}, "mean_difference": 0.135, "mean_absolute_difference_as_percent_of_the_mean_size": 69.2, "mean_absolute_difference_in_changes_between_members_as_percent_of_their_mean_size": 7.7}, "ωB97M-V against r²SCAN+rVV10": {"on_each_member's_sign": {"agree": 2, "disagree": 0}, "on_each_pair's_order": {"agree": 1, "disagree": 0}, "mean_difference": 0.05, "mean_absolute_difference_as_percent_of_the_mean_size": 25.6, "mean_absolute_difference_in_changes_between_members_as_percent_of_their_mean_size": 61.5}, "RPBE against r²SCAN+rVV10": {"on_each_member's_sign": {"agree": 0, "disagree": 2}, "on_each_pair's_order": {"agree": 1, "disagree": 0}, "mean_difference": 1.02, "mean_absolute_difference_as_percent_of_the_mean_size": 523.1, "mean_absolute_difference_in_changes_between_members_as_percent_of_their_mean_size": 30.8}}}, {"quantity": "the adsorption energy, in eV", "methods_and_checks": ["A model of a step in thermal atomic layer etching. Materials and reagents are varied systematically, so this pair needn't be a known or workable etch. A star marks what is bound to the surface. Each gas is the one written molecule, though some would condense or form dimers, as those of Al and Ga do strongly. Plane-wave PAW DFT on slabs in the DFT code, with no zero-point terms. A learned potential proposed the structures, r²SCAN+rVV10 converged them, and any other method is a single point on those. This sort missed our check against the temperatures at which chlorosilanes begin to exchange Cl for F on fluoride powders, which tests only an order. Over 14 cases, the path's highest point over the free reagent in r²SCAN+rVV10 put 16 of 22 like pairs (73%) in the measured order, where the mark was 75% and chance gives 50%. No other reagent or sort of surface was tested. Si(CH₃)₄, which doesn't react, lay above SiCl₄ on 5 of the 5 fluorides that have both values, where the mark was 5 of 6. No single step's measured barrier was found. RPBE has no dispersion term, so can put a state that dispersion binds, as it does a large adsorbed molecule, far too high. The methods' agreement is therefore also counted without it. A search with twice the effort and another seed led DFT to a highest saddle or a product over 0.1 eV lower in 8 of 28 repeated cases (by up to 1.19 eV), and to another sort of outcome in 3. On bare oxides alone, it found a lower one in 4 of 7. "], "members": [{"member": "C", "note": "F* + CCl₄ → Cl* + CFCl₃. Its own record lists a doubt.", "r²SCAN+rVV10": -0.44, "HSE06-D3(BJ)": -0.4, "rev-vdW-DF2": -0.3, "RPBE": 0.32}, {"member": "Ge", "note": "F* + GeCl₄ → Cl* + GeFCl₃. The gas is bound as an adduct, by its Ge to the surface's F.", "r²SCAN+rVV10": -0.59, "HSE06-D3(BJ)": -0.43, "rev-vdW-DF2": -0.33, "RPBE": 0.87, "ωB97M-V": -0.47}, {"member": "Si", "note": "F* + SiCl₄ → Cl* + SiFCl₃.", "r²SCAN+rVV10": -0.47, "HSE06-D3(BJ)": -0.47, "rev-vdW-DF2": -0.34, "RPBE": 0.37, "ωB97M-V": -0.46}, {"member": "Sn", "note": "F* + SnCl₄ → Cl* + SnFCl₃. The gas is bound as an adduct, by its Sn to the surface's F. Its own record lists a doubt.", "r²SCAN+rVV10": -1.65, "HSE06-D3(BJ)": -1.33, "rev-vdW-DF2": -1.2, "RPBE": 0.33, "ωB97M-V": -1.44}, {"member": "Ti", "note": "F* + TiCl₄ → Cl* + TiFCl₃. The gas is bound as an adduct, by its Ti to the surface's F. Its own record lists a doubt.", "r²SCAN+rVV10": -1.78, "HSE06-D3(BJ)": -1.61, "rev-vdW-DF2": -1.37, "RPBE": 0.14, "ωB97M-V": -1.7}], "agreement": {"margin": 0.03, "all methods but RPBE": {"on_each_member's_sign": {"agree": 5, "disagree": 0}, "on_each_pair's_order": {"agree": 7, "disagree": 1, "too_close_to_tell": 2}}, "all methods": {"on_each_member's_sign": {"agree": 0, "disagree": 5}, "on_each_pair's_order": {"agree": 6, "disagree": 3, "too_close_to_tell": 1}}, "HSE06-D3(BJ) against r²SCAN+rVV10": {"on_each_member's_sign": {"agree": 5, "disagree": 0}, "on_each_pair's_order": {"agree": 7, "disagree": 1, "too_close_to_tell": 2}, "mean_difference": 0.138, "mean_absolute_difference_as_percent_of_the_mean_size": 14.0, "mean_absolute_difference_in_changes_between_members_as_percent_of_their_mean_size": 19.9}, "rev-vdW-DF2 against r²SCAN+rVV10": {"on_each_member's_sign": {"agree": 5, "disagree": 0}, "on_each_pair's_order": {"agree": 7, "disagree": 0, "too_close_to_tell": 3}, "mean_difference": 0.278, "mean_absolute_difference_as_percent_of_the_mean_size": 28.2, "mean_absolute_difference_in_changes_between_members_as_percent_of_their_mean_size": 23.6}, "ωB97M-V against r²SCAN+rVV10": {"on_each_member's_sign": {"agree": 4, "disagree": 0}, "on_each_pair's_order": {"agree": 5, "disagree": 0, "too_close_to_tell": 1}, "mean_difference": 0.105, "mean_absolute_difference_as_percent_of_the_mean_size": 9.4, "mean_absolute_difference_in_changes_between_members_as_percent_of_their_mean_size": 12.8}, "RPBE against r²SCAN+rVV10": {"on_each_member's_sign": {"agree": 0, "disagree": 5}, "on_each_pair's_order": {"agree": 6, "disagree": 2, "too_close_to_tell": 2}, "mean_difference": 1.39, "mean_absolute_difference_as_percent_of_the_mean_size": 141.2, "mean_absolute_difference_in_changes_between_members_as_percent_of_their_mean_size": 91.2}}}, {"quantity": "the reaction energy, in eV", "methods_and_checks": ["A model of a step in thermal atomic layer etching. Materials and reagents are varied systematically, so this pair needn't be a known or workable etch. A star marks what is bound to the surface. Each gas is the one written molecule, though some would condense or form dimers, as those of Al and Ga do strongly. Plane-wave PAW DFT on slabs in the DFT code, with no zero-point terms. A learned potential proposed the structures, r²SCAN+rVV10 converged them, and any other method is a single point on those. This sort missed our check against the temperatures at which chlorosilanes begin to exchange Cl for F on fluoride powders, which tests only an order. Over 14 cases, the path's highest point over the free reagent in r²SCAN+rVV10 put 16 of 22 like pairs (73%) in the measured order, where the mark was 75% and chance gives 50%. No other reagent or sort of surface was tested. Si(CH₃)₄, which doesn't react, lay above SiCl₄ on 5 of the 5 fluorides that have both values, where the mark was 5 of 6. No single step's measured barrier was found. RPBE has no dispersion term, so can put a state that dispersion binds, as it does a large adsorbed molecule, far too high. The methods' agreement is therefore also counted without it. A search with twice the effort and another seed led DFT to a highest saddle or a product over 0.1 eV lower in 8 of 28 repeated cases (by up to 1.19 eV), and to another sort of outcome in 3. On bare oxides alone, it found a lower one in 4 of 7. "], "members": [{"member": "C", "note": "F* + CCl₄ → Cl* + CFCl₃. Its own record lists a doubt.", "r²SCAN+rVV10": -0.58, "HSE06-D3(BJ)": -0.63, "rev-vdW-DF2": -0.51, "RPBE": -0.43}, {"member": "Ge", "note": "F* + GeCl₄ → Cl* + GeFCl₃.", "r²SCAN+rVV10": -0.24, "HSE06-D3(BJ)": -0.27, "rev-vdW-DF2": -0.23, "RPBE": -0.12, "ωB97M-V": -0.23}, {"member": "Si", "note": "F* + SiCl₄ → Cl* + SiFCl₃.", "r²SCAN+rVV10": -0.86, "HSE06-D3(BJ)": -0.88, "rev-vdW-DF2": -0.83, "RPBE": -0.68, "ωB97M-V": -0.85}, {"member": "Sn", "note": "F* + SnCl₄ → Cl* + SnFCl₃. Its own record lists a doubt.", "r²SCAN+rVV10": 0.01, "HSE06-D3(BJ)": -0.01, "rev-vdW-DF2": -0.02, "RPBE": 0.09, "ωB97M-V": 0.02}, {"member": "Ti", "note": "F* + TiCl₄ → Cl* + TiFCl₃. Its own record lists a doubt.", "r²SCAN+rVV10": -0.53, "HSE06-D3(BJ)": -0.59, "rev-vdW-DF2": -0.55, "RPBE": -0.46, "ωB97M-V": -0.57}], "agreement": {"margin": 0.03, "all methods but RPBE": {"on_each_member's_sign": {"agree": 4, "disagree": 0, "too_close_to_tell": 1}, "on_each_pair's_order": {"agree": 9, "disagree": 1}}, "all methods": {"on_each_member's_sign": {"agree": 4, "disagree": 0, "too_close_to_tell": 1}, "on_each_pair's_order": {"agree": 9, "disagree": 1}}, "HSE06-D3(BJ) against r²SCAN+rVV10": {"on_each_member's_sign": {"agree": 4, "disagree": 0, "too_close_to_tell": 1}, "on_each_pair's_order": {"agree": 10, "disagree": 0}, "mean_difference": -0.036, "mean_absolute_difference_as_percent_of_the_mean_size": 8.1, "mean_absolute_difference_in_changes_between_members_as_percent_of_their_mean_size": 5.3}, "rev-vdW-DF2 against r²SCAN+rVV10": {"on_each_member's_sign": {"agree": 4, "disagree": 0, "too_close_to_tell": 1}, "on_each_pair's_order": {"agree": 9, "disagree": 1}, "mean_difference": 0.012, "mean_absolute_difference_as_percent_of_the_mean_size": 7.2, "mean_absolute_difference_in_changes_between_members_as_percent_of_their_mean_size": 12.0}, "ωB97M-V against r²SCAN+rVV10": {"on_each_member's_sign": {"agree": 3, "disagree": 0, "too_close_to_tell": 1}, "on_each_pair's_order": {"agree": 6, "disagree": 0}, "mean_difference": -0.0025, "mean_absolute_difference_as_percent_of_the_mean_size": 4.3, "mean_absolute_difference_in_changes_between_members_as_percent_of_their_mean_size": 5.2}, "RPBE against r²SCAN+rVV10": {"on_each_member's_sign": {"agree": 4, "disagree": 0, "too_close_to_tell": 1}, "on_each_pair's_order": {"agree": 9, "disagree": 0, "too_close_to_tell": 1}, "mean_difference": 0.12, "mean_absolute_difference_as_percent_of_the_mean_size": 27.0, "mean_absolute_difference_in_changes_between_members_as_percent_of_their_mean_size": 13.9}}}]}